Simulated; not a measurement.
{"formula": "Pt2PdIn", "space_group": "I-4m2", "property": "optical response and colour of a metal", "method": {"name": "r²SCAN", "program": "dft", "known_error": "In our tests on 21 metals, its reflectance near 633 nm missed the measured one by 4 percentage points in the median, but by 19 to 28 in copper, TiN and AuAl₂, and in an earlier test by 38 in VN."}, "notes": ["The spectrum is that of independent particles, without local fields or spin–orbit coupling. The free electrons' damping isn't calculated, but taken as 0.1 eV. The transitions between bands are smeared by 0.1 eV, and their lifetimes, which would smooth peaks and dips, are left out.", "A reflectance is a flat surface's at normal incidence, and the colour is that of its mirror reflection in daylight. They and ε are means over polarisations. The film is free-standing and has that mean ε, and the sunlight is AM1.5G. The sphere is far smaller than the wavelength, and a value for a range is a mean over photon energy.", "The lowest plasmon is taken as the first energy at which ε₁ rises through zero with an ε₂ under 2, or under 5 if that zero is sharp."], "caution": "The crystal's structure or ground state is in some doubt; see the notes after the results.", "values": {"unscreened_plasma_energy_of_free_electrons_eV": 5.13, "least_unscreened_plasma_energy_over_polarisations_eV": 4.54, "polarisation_of_plasmon_and_onset": "along c", "lowest_plasmon_eV": null, "interband_onset_eV": null, "reflectance_percent": {"450 nm": 57, "550 nm": 59, "633 nm": 59, "650 nm": 60}, "permittivity_at_633_nm": {"ε1": -4.2, "ε2": 23}, "interband_ε2": {"0.5 eV": 42, "0.75 eV": 33, "1 eV": 27, "1.25 eV": 30, "1.5 eV": 34, "2 eV": 22, "3 eV": 12, "5 eV": 5.5}, "plasmonic_quality_−ε1/ε2_at_633_nm": 0.19, "colour_CIELAB": {"L*": 81, "a*": -1, "b*": 2, "C*": 2}, "sunlight_absorbed_by_an_opaque_piece_percent": 38, "daylight_through_a_10_nm_film_percent": 21, "width_of_hyperbolic_range_eV": 0.0, "absorption_of_a_small_sphere_in_water_um2_per_um3": {"400 to 700 nm": 16, "700 to 1350 nm": 4.6}, "mean_interband_ε2_from_800_to_2500_nm": 32}, "structure": {"cell": {"a": 4.13, "c": 7.603}, "sites": [["Pt", "2a", 0, 0, 0], ["Pt", "2c", 0, 0.5, 0.25], ["Pd", "2b", 0, 0, 0.5], ["In", "2d", 0, 0.5, 0.75]], "relaxed_in": "r²SCAN", "starting_structure": "a calculated one from the Alexandria database"}, "ground_state": {"method": "r²SCAN", "program": "dft", "energy_above_hull_meV_per_atom": 42, "magnetic_order": "none"}, "notes_on_the_results": {"notes": ["The free electrons' plasma energy is 5.13 eV (4.5 across c and 6.2 along c). The plasmon is given for light polarised along c, where the crystal conducts best. That polarisation's ε₁ first rises through zero at 4.80 eV, but with an ε₂ of 5.1 that is too damped to count as a plasmon. That polarisation has no plasmon up to 24 eV.", "Up to 8 eV, the mean ε₂ of the transitions between bands has local peaks of 35 at 1.4 eV and 7.0 at 5.7 eV. For light polarised along c, the ε₂ of the transitions between bands is already over 1 at 0.3 eV, the lowest energy that is looked at, so no onset is given.", "At 633 nm, depending on the polarisation, it reflects 61% across c and 56% along c, a contrast of 5 points.", "Between 0.5 and 5 eV, a small sphere of it in water absorbs with its most prominent peak at 4.72 eV, where its cross-section for each volume is 64 μm² per μm³ and ε is −0.39 + 5.3i for the polarisation that absorbs most. The sphere's plasmon needs ε₁ near −3.5 and a small ε₂.", "From 0.96 eV to 1.46 eV, ε₁ is negative for one polarisation and positive for another, and that is the widest of several such stretches. But to count as hyperbolic it has to be larger in size than ε₂ in both, and no such range is 0.05 eV wide. Within that stretch it comes nearest at 1.24 eV, where ε is 9.2 + 36i across c and −7.0 + 21i along c.", "The remaining notes are on the crystal's structure and ground state.", "Another structure of this formula, one from Alexandria in space group P4/mmm, lies 37 meV per atom below the crystal."]}, "run_times": {"this_property": ["r²SCAN single point with independent-particle optics (4 atoms, 972 k-points, 486-point k-mesh for the optics, 71 bands, k·p interpolation between the k-points): 45 s on 4 vCPUs (Intel Xeon)."]}}